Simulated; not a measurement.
{"formula": "Cu2CdSiSeS3", "space_group": "Cm", "property": "point defect", "of": {"defect": "Se vacancy"}, "method": {"name": "r²SCAN supercell at one k-point, searched from several starting structures in PBEsol, corrected for its size, and set against HSE06's band edges", "program": "VASP 6.6.1, with our DFT code for the band edges and the permittivity, and pydefect 0.10.1 for the correction", "known_error": "Seven anion vacancies' levels were 0.6 eV from measured ones on average; formation energies were 0.5 eV off for Schottky and Frenkel pairs, nearly all in halides, and a like calculation of neutral oxygen vacancies was 0.8 eV off."}, "notes": ["Charges from +2 to −2 were calculated, in a supercell of 48 atoms whose images lie 10.1 Å apart. There, at one mean-value k-point, away from Γ, VASP relaxed 14 defect structures with PBEsol, and then, with r²SCAN, the best at each charge that the defect held. A relaxation stops, often at its first step in the second functional, once it is predicted to gain under 4 meV more in the first or 8 meV in the second, and that gain is counted. One that runs out of steps may have up to 50 meV left. The size correction (after Kumagai and Oba) uses a static permittivity of 9.2 to 10.3 by axis.", "The remaining notes are on the crystal's structure and ground state.", "r²SCAN puts Cu's and Ag's filled d levels too high, so such a compound's gap is typically 0.6 to 1.1 eV too narrow, and can close."], "caution": "Some of these results are doubtful; see the notes after them.", "structure": {"cell": {"a": 7.823, "b": 7.805, "c": 6.473, "beta": 126.49}, "sites": [["Cu", "4b", 0, 0.2357, 0], ["Cd", "2a", 0.4908, 0, 0.4784], ["Si", "2a", 0.9813, 0, 0.4806], ["Se", "2a", 0.3443, 0, 0.7537], ["S", "2a", 0.8945, 0, 0.7394], ["S", "4b", 0.3595, 0.2823, 0.2265]], "relaxed_in": "r²SCAN", "starting_structure": "a calculated one from the Open Quantum Materials Database"}, "values": {"host_band_gap_eV": 2.09, "stable_charges": [2, 0, -1], "transition_levels": [{"charges": "+2/0", "above_valence_band_eV": 0.35, "below_conduction_band_eV": 1.73}, {"charges": "0/-1", "above_valence_band_eV": 1.86, "below_conduction_band_eV": 0.23}], "formation_energy_with_fermi_level_at_valence_band_top_eV": {"+2": 1.08, "+1": 2.04, "0": 1.79, "-1": 3.65, "-2": 5.78}, "formation_energy_with_fermi_level_in_mid_gap_eV": 1.79, "growth_for_these_energies": {"favours_the_defect": "most", "chemical_potentials_from_elements_at_0_K_eV": {"Se": -0.74}, "in_equilibrium_with": ["the phases into which the crystal would decompose, in its place", "solid CdSe from the Materials Project", "solid Cu₄Si from our own calculations", "solid SiS₂ from the Materials Project", "solid Cu₅Si₂S₇ (structure by analogy)", "solid Cu₂CdSiS₄ from the Materials Project"]}, "opposite_growth": {"chemical_potentials_from_elements_at_0_K_eV": {"Se": -0.67}, "in_equilibrium_with": ["the phases into which the crystal would decompose, in its place", "solid CdSe from the Materials Project", "solid Cu₄Si from our own calculations", "solid SiS₂ from the Materials Project", "solid Cu₅Si₂S₇ (structure by analogy)", "solid Cd₄SiSe₆ from the Materials Project"], "adds_to_formation_energy_eV": 0.07}, "unpaired_electrons": {"+2": 0, "0": 0, "-1": 1}, "capture_of_a_carrier": {"charge_before": -1, "captures": "hole", "zero_phonon_line_eV": 1.86, "relaxation_energy_eV": 0.48, "mean_phonon_energy_meV": 16, "huang_rhys_factor": 29.1, "classical_barrier_to_nonradiative_capture_eV": 1.01, "emission_peak_if_radiative_eV": 1.38, "emission_width_at_300_K_eV": 0.38}}, "ground_state": {"method": "r²SCAN", "program": "our DFT code", "energy_above_hull_meV_per_atom": 14, "magnetic_order": "none"}, "notes_on_the_results": {"notes": ["Aligned by the mean electrostatic potential, HSE06's valence-band top lies 0.71 eV below r²SCAN's, and its conduction-band bottom 0.13 eV above r²SCAN's, whose gap is 1.25 eV with the supercell's settings. Unless it is said below, a deep level stays put while those edges move, so its depth changes by that edge's shift.", "The level (+2/0) takes more than one electron at once (negative U), and there the charge +1 lies 0.60 eV higher.", "At a charge of +2, its nearest Si (at first 2.28 Å away) moves about 0.65 Å outwards, its 2 nearest Cu (at first 2.44 Å away) move about 0.5 Å outwards, and its nearest Cd (at first 2.63 Å away) moves about 0.6 Å outwards. At a charge of 0, one Cd atom nearby moves 1.1 Å towards the site, and then has 1 Si at 2.68 Å, 3 S at 2.68 to 3.23 Å and 2 Cu at 3.36 Å. At a charge of −1, with one unpaired electron and 47% of the atoms' spin on one Cd and one Si, one Cd atom nearby moves 1.7 Å towards the site, and then has 1 Si at 2.72 Å, 2 Cu at 2.84 to 2.93 Å and 2 S at 3.24 Å.", "These energies put the crystal 14 meV per atom above its competing phases of other formulas, which is within the functional's error, so it is taken as level with them, which narrows the chemical potentials' range or fixes them.", "At a charge of −1 the defect can capture a hole from the valence-band top, which frees 1.86 eV. The atoms then move, by 10.4 amu^½ Å in mass-weighted distance, and give 0.48 eV to phonons, so the emission peaks at 1.38 eV. Of that relaxation, 0.06 eV is the correction for the cell's size, mostly for the ions' polarisation beyond it. The motion and its forces are only those within the cell. By the forces that set off that motion, the phonons' mean energy is 16 meV, and so the Huang–Rhys factor is 29. That makes the band 0.21 eV wide at half its height in the cold, and 0.38 eV at 300 K. The two states' parabolas cross 1.0 eV up, which is the classical barrier to capture without light. Any error in HSE06's gap passes into these energies. Stiff modes rule the phonons' mean energy, so the Huang–Rhys factor is a lower bound. In our tests in GaN, this method's emission peaks were 0.15 to 0.9 eV too low.", "The level (+2/0) lies inside r²SCAN's own valence band, and would leave the gap if it moved with that edge to HSE06's. Only the nearest neighbours are listed, so longer bonds may be left out."]}, "run_times": {"this_property": ["Our DFT code, r²SCAN single point (8 atoms, 60 k-points): 7 s on 4 vCPUs (AMD EPYC 9R45).", "Our DFT code, HSE06 single point with band energies (8 atoms, 100 k-points, bands at 3 k-points): 95 s on 16 vCPUs (AMD EPYC).", "Our DFT code, r²SCAN single point with band energies (8 atoms, 128 k-points, bands at 4 k-points): 14 s on 4 vCPUs (AMD EPYC).", "Our DFT code, r²SCAN DFPT Γ-point phonons, permittivity and Born charges with their ground state (8 atoms, 128 k-points, further k-points of its own for the field's response): 3.9 min on 16 vCPUs (Intel Xeon).", "pydefect, finite-size charge corrections, 15 runs: 2 to 4 s each on 4 vCPUs (AMD EPYC), summing to 51 s.", "Its runs, timed or not, include those on the perfect crystal, and any on an element, but not those behind its hull of competing phases."]}}